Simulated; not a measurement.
{"formula": "Mg2Zn3SeS4", "space_group": "I-4m2", "property": "refractive index and optical absorption", "method": {"name": "r²SCAN by independent particles, moved to HSE06's gap, without excitons, local fields, phonons or spin–orbit coupling", "program": "dft", "known_error": "In our tests on 54 crystals with direct gaps over 1.2 eV, it missed the refractive index measured below the gap by 3% on average, while Abbe numbers were about a quarter too high, and absorption near the edge was often only half the measured."}, "notes": ["The onsets share the error of HSE06's gap. In our tests on 150 semiconductors to which it gave 1 to 4 eV, HSE06 missed the measured gap by 0.3 eV on average, and was up to about 1 eV too narrow in ionic ones.", "The remaining notes are on the crystal's structure and ground state.", "The gap in r²SCAN is typically 20 to 30% too narrow, by our tests."], "structure": {"cell": {"a": 3.917, "c": 27.898}, "sites": [["Mg", "4e", 0, 0, 0.1925], ["Zn", "2a", 0, 0, 0], ["Zn", "4e", 0, 0, 0.4066], ["Se", "2c", 0, 0.5, 0.25], ["S", "4f", 0, 0.5, 0.0467], ["S", "4f", 0, 0.5, 0.6403]], "relaxed_in": "r²SCAN", "starting_structure": "a calculated one, made by putting other elements into a structure from the Materials Project or the Crystallography Open Database and relaxing it with the learned potential PET-OMat"}, "values": {"refractive_index_at_long_wavelengths": 2.18, "electronic_permittivity": 4.74, "refractive_index_at_589_nm": 2.26, "refractive_index_at_589_nm_by_polarisation": {"across c": 2.26, "along c": 2.25}, "birefringence_at_long_wavelengths": 0.014, "birefringence_at_589_nm": 0.016, "abbe_number": 20, "onset_of_direct_absorption_at_1_per_μm_eV": 3.56, "onset_above_band_gap_eV": 0.03, "onset_of_direct_absorption_at_10_per_μm_eV": 4.71, "direct_absorption_at_589_nm_per_μm": 0, "efficiency_of_an_ideal_solar_cell_0.5_μm_thick_by_direct_absorption_percent": 1.0}, "ground_state": {"method": "r²SCAN", "program": "dft", "energy_above_hull_meV_per_atom": 41, "magnetic_order": "none"}, "notes_on_the_results": {"notes": ["Every transition is moved up by 0.57 eV, which makes the least direct gap 3.53 eV, as in HSE06. That is also its band gap.", "The transition across r²SCAN's least direct gap, at Γ, is allowed: its Kane energy 2|p|²/m is 10.27 eV, as a mean over polarisations. That is summed over the 3 transitions within about 0.03 eV of the lowest.", "The polarisations' onsets lie close together: their spread, from where one reaches 1 per μm to where all do, is 0.02 eV.", "Up to 11 eV, the mean ε₂, smoothed, has a peak of 11 at 6.9 eV."]}, "run_times": {"this_property": ["HSE06 single point with band energies (10 atoms, 49 k-points, bands at 3 k-points): 19 s on 16 vCPUs (AMD EPYC).", "r²SCAN single point with independent-particle optics, 2 runs (10 atoms, 81 k-points): 11 s (1 k-point for the optics, 20 empty bands) and 81 s (41 empty bands) on 4 vCPUs (AMD EPYC).", "Together these used 11 vCPU-minutes."]}}